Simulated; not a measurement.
{"material": "A free film of hexagonal (P-3m1) La2O3 with (0001) faces, 4 layers of cations thick, in a 2×2 cell, at its crystal's own lattice, with 1 × (NH3 taken up) on each face of the cell", "series": ["A free film of hexagonal (P-3m1) La2O3 with (0001) faces, 4 layers of cations thick, in a 2×2 cell, at its crystal's own lattice, with both faces ended alike. What changes is the ending.", "A free film of hexagonal (P-3m1) La2O3 with (0001) faces, 4 layers of cations thick, in a 2×2 cell, at its crystal's own lattice, with n × (NH3 taken up) on each face of the cell. What changes is the number n."], "method": "Plane-wave PAW DFT in VASP 6.6.1, with static nuclei and a 600 eV cutoff, on a neutral periodic film of La16O24H6N2 with 14 Å of vacuum and a dipole correction. It was cut from the crystal's r²SCAN+rVV10 structure (indexed on a cell of 3.927, 3.927 and 6.079 Å at 90.0°, 90.0° and 120.0°), with a face of 7.855 × 7.855 Å at 60.0°. Energies are on a 1×2 k-mesh that is shifted off Γ. Levels are on a 2×2 one with Γ, which can miss a band's edge, and so are HSE06's energies, as differences from r²SCAN+rVV10's. One-shot HSE06 is HSE06's energy and levels on r²SCAN+rVV10's orbitals, without self-consistency. There is no vibrational energy, substrate or electrode. The learned potential PET-MAD, with an electrostatic term of ours, relaxed 483 arrangements of a face on 1 cut of the crystal, with the inside held, and then 42 whole films. With its steps, r²SCAN+rVV10 relaxed 1 structure. No larger cell was searched, and no other phase unless the film fell into it. Its cations were cut only as they can be in the face's smallest cell. Every atom was free, with no symmetry. The other functionals' values are single points on that structure and on its crystal's. By our own marks, a film keeps its phase if at most a twentieth of its middle layers' bonds break, as few are new, and as vectors they lie within 0.35 Å of the crystal's on average. A bond that moves by over 1.2 Å counts as broken.", "known_errors": ["r²SCAN+rVV10's adsorption energies of water, with no vibrations, against 10 heats measured on oxides' powders: 39% off on average (our mark is 25%), and 10 are too large in size; the changes between them are 59% off (mark 50%), and 26 of 33 go the right way. This missed our marks.", "r²SCAN+rVV10's adsorption energies of water and ammonia, with no vibrations, against 6 from thermal desorption off single faces of TiO2 and MgO: 24% off on average (our mark is 25%), and 5 are too large in size; the changes between them are 40% off (mark 50%), and 6 of 6 go the right way. This met our marks.", "r²SCAN+rVV10's surface energies with water, against 7 measured on powders: 62% off on average (our mark is 25%), and 0 are too large in size; the changes between them are 92% off (mark 50%), and 13 of 17 go the right way. This missed our marks.", "The crystals' ionisation energies in HSE06, one-shot or self-consistent, against 9 from photoemission on oxides and GaN: 7% off on average (our mark is 10%), and 3 are too large in size; the changes between them are 71% off (mark 50%), and 24 of 27 go the right way. This missed our marks.", "A search with twice the effort, from another seed, found a lower form, by over 0.02 J/m², in 3 of 34 films with an ending or moved ions that keep their phase. The largest gain was 0.09 J/m², or 8% of their mean surface energy.", "The records give the forms so found, but a film with no such start may have missed as much.", "With hydrogen on the faces, the levels depend on which of several nearly tied arrangements is lowest. In 33 of our first 94 watered films with several forms, those within 0.1 eV of each other differed by over 0.5 eV in the vacuum's step, and by up to 1.9 eV, or 30% of an ionisation energy.", "In PBEsol, Quantum ESPRESSO's energies for each area differ from VASP's by 1.1% on average, in 82 of our bare films.", "On average over the 28 of our bare La2O3 films that had both, one-shot HSE06 differs from self-consistent HSE06 by 0.1% in the energy for each area, +0.13 eV (+2.4%) in the ionisation energy and +0.15 eV (+3.5%) in the gap."], "thickness_at_the_crystal's_density_nm": 1.22, "r²SCAN+rVV10_phase": "Of the 80 bonds that its middle has as cut, it has broken 0, and it has made 0 new. As vectors they lie 0.05 Å from the crystal's. The coordination there is 6.0. So it keeps its phase.", "energies": {"about": "The film's energy over that of its crystal and the gases, for the area of its two faces, so it's their mean. The cell takes up 2 NH3, as free molecules at 0 K.", "surface_energy_J_per_m2": {"r²SCAN+rVV10": 0.781, "r²SCAN": 0.631, "PBEsol": 0.633, "LDA": 0.744, "one-shot HSE06": 0.587, "HSE06": 0.588, "spread_as_percent_of_the_main_value": 25}, "the_compound's_usual_phase": "hexagonal (P-3m1)", "the_film's_energy_over_that_phase's_crystal_and_the_gases_meV_per_cation": {"r²SCAN+rVV10": 325.6, "r²SCAN": 263.3, "PBEsol": 263.8, "LDA": 310.0, "one-shot HSE06": 244.8, "HSE06": 245.1}, "coverage": "1.87 × (NH3 taken up) per nm²", "energy_of_the_change_from_the_bare_film_eV": {"for": "each (NH3 taken up)", "r²SCAN+rVV10": -0.641, "r²SCAN": -0.533, "PBEsol": -0.538, "LDA": -0.743, "one-shot HSE06": -0.45, "HSE06": -0.456, "methods_agree_on_the_sign": "yes"}}, "r²SCAN+rVV10_stress": {"about": "The film's stress beyond its crystal's, as the mean of its two faces. It's positive where a face would shrink, and x is along the cell's first axis.", "surface_stress_N_per_m": {"xx": 2.83, "yy": 2.85, "xy": 0.01}}, "levels_eV": {"the_top's_vacuum_over_the_bottom's": {"r²SCAN+rVV10": 0.0, "r²SCAN": 0.0, "PBEsol": 0.0, "LDA": 0.0, "HSE06": 0.0}, "about_the_edges": "Against the vacuum beside each face. The film's own edges are its last filled and first empty levels, wherever in the film they lie. The crystal's edges are those of the bulk, placed by the mean potential at the middle layers' cations, so they leave out surface states and confinement.", "the_film's_own_edges": {"r²SCAN+rVV10": {"top": {"ionisation_energy": 4.65, "electron_affinity": 0.7}, "bottom": {"ionisation_energy": 4.65, "electron_affinity": 0.7}, "gap": 3.95}, "one-shot HSE06": {"top": {"ionisation_energy": 5.36, "electron_affinity": 0.72}, "bottom": {"ionisation_energy": 5.36, "electron_affinity": 0.72}, "gap": 4.64}, "HSE06": {"top": {"ionisation_energy": 5.26, "electron_affinity": 0.75}, "bottom": {"ionisation_energy": 5.26, "electron_affinity": 0.75}, "gap": 4.51}}, "the_crystal's_edges": {"r²SCAN+rVV10": {"top": {"ionisation_energy": 4.57, "electron_affinity": 0.32}, "bottom": {"ionisation_energy": 4.57, "electron_affinity": 0.32}, "gap": 4.25}, "one-shot HSE06": {"top": {"ionisation_energy": 5.29, "electron_affinity": -0.21}, "bottom": {"ionisation_energy": 5.29, "electron_affinity": -0.21}, "gap": 5.5}, "HSE06": {"top": {"ionisation_energy": 5.19, "electron_affinity": -0.21}, "bottom": {"ionisation_energy": 5.19, "electron_affinity": -0.21}, "gap": 5.4}}, "change_in_the_crystal's_ionisation_energy_from_the_bare_film_as_the_faces'_mean": {"r²SCAN+rVV10": -1.1, "one-shot HSE06": -1.11, "HSE06": -1.1, "methods_agree_on_the_sign": "yes"}}, "r²SCAN+rVV10_structure": {"about": "Coordinations are Hoppe's effective ones, with their weighted bond lengths. An anion's charge is Bader's, with its hydrogens'. A face's anions are those down to 1.2 Å under its outer layer of cations.", "space_group_within_0.05_A": "C2", "its_cut_leaves_two_like_faces": true, "the_crystal": {"coordination": 6.0, "bond_A": 2.45, "bader_charge_e": 2.08, "anions": ["8 O on 4 cations at 2.38 Å, -1.36 e", "4 O on 6 cations at 2.71 Å, -1.43 e"]}, "layers_of_cations_from_the_top": {"coordination": [5.1, 6.0, 6.0, 5.1], "bond_A": [2.452, 2.45, 2.45, 2.452], "bader_charge_e": [2.08, 2.08, 2.08, 2.08]}, "spacings_between_them_A": [2.99, 3.098, 2.991], "their_changes_from_the_crystal's_percent": [0.3, 0.1, 0.3], "each_face's_anions_and_any_foreign_ones_inside": {"top": ["1 NH3 on 1 cation at 2.71 Å, +0.04 e", "4 O on 3 cations at 2.35 Å, -1.38 e"], "bottom": ["1 NH3 on 1 cation at 2.71 Å, +0.04 e", "4 O on 3 cations at 2.35 Å, -1.38 e"]}, "cell_A": [[7.855, 0.0, 0.0], [3.927, 6.803, 0.0], [0.0, 0.0, 29.4]], "fractional_positions": {"H": "0.2328 0.0351 0.7613; 0.2331 0.2449 0.7594; 0.0229 0.2449 0.7583; 0.7611 0.7661 0.2402; 0.7606 0.9765 0.2401; 0.9708 0.7667 0.2387", "N": "0.1651 0.1724 0.7480; 0.8324 0.8358 0.2514", "O": "0.8356 0.8343 0.6782; 0.8312 0.3368 0.6748; 0.3375 0.3369 0.6746; 0.3375 0.8303 0.6741; 0.9975 0.5099 0.6035; 0.9965 0.9973 0.6034; 0.5115 0.9971 0.6034; 0.5030 0.5003 0.6011; 0.1688 0.1676 0.5316; 0.1691 0.6677 0.5297; 0.6687 0.6679 0.5296; 0.6684 0.1682 0.5294; 0.3357 0.8341 0.4700; 0.8351 0.3347 0.4699; 0.3354 0.3347 0.4699; 0.8356 0.8346 0.4678; 0.5018 0.5015 0.3984; 0.4929 0.0053 0.3960; 0.0071 0.0058 0.3960; 0.0061 0.4923 0.3959; 0.6665 0.1721 0.3250; 0.1729 0.6656 0.3250; 0.6665 0.6656 0.3248; 0.1688 0.1680 0.3213", "La": "0.1688 0.1680 0.6559; 0.6704 0.1648 0.6536; 0.6705 0.6693 0.6535; 0.1652 0.6695 0.6535; 0.3366 0.8325 0.5528; 0.3366 0.3351 0.5527; 0.8335 0.3354 0.5527; 0.8354 0.8348 0.5515; 0.1687 0.1677 0.4479; 0.1707 0.6670 0.4468; 0.6678 0.6671 0.4467; 0.6677 0.1699 0.4467; 0.3338 0.3329 0.3460; 0.8388 0.3328 0.3459; 0.3339 0.8377 0.3459; 0.8357 0.8340 0.3435"}}, "run_times": ["a crystal's r²SCAN+rVV10 relaxation in VASP, with steps from PET-MAD (5 atoms): 461 s on 8 vCPUs (AMD EPYC).", "a search of the faces with the learned potential PET-MAD, 5 runs (10 to 48 atoms): 46 to 483 s each on 16 vCPUs (AMD EPYC, Intel Xeon).", "a film's r²SCAN+rVV10 relaxation in VASP, with steps from PET-MAD (10 atoms): 362 s on 8 vCPUs (AMD EPYC).", "a film's r²SCAN+rVV10 relaxation in VASP, with steps from PET-MAD (48 atoms): 924 s on 16 vCPUs (AMD EPYC).", "relaxations with the learned potential PET-MAD (48 atoms): 50 s on 8 vCPUs (AMD EPYC).", "a film's single points in VASP, in r²SCAN+rVV10, r²SCAN, PBEsol and the LDA, with Bader's charges by critic2 (48 atoms): 1,653 s on 16 vCPUs (AMD EPYC).", "a film's one-shot HSE06 single point in VASP, after one in r²SCAN+rVV10 (48 atoms): 1,475 s on 16 vCPUs (AMD EPYC).", "a film's HSE06 single point in VASP, after one in r²SCAN+rVV10 (48 atoms): 10,835 s on 32 vCPUs (AMD EPYC).", "a crystal's single points in VASP, in r²SCAN+rVV10, r²SCAN, PBEsol and the LDA, with Bader's charges by critic2, 3 runs (5 to 20 atoms): 153 to 705 s each on 8 vCPUs (AMD EPYC).", "a crystal's one-shot HSE06 single point in VASP, after one in r²SCAN+rVV10 (20 atoms): 252 s on 16 vCPUs (AMD EPYC).", "a crystal's HSE06 single point in VASP, after one in r²SCAN+rVV10 (20 atoms): 3,381 s on 32 vCPUs (AMD EPYC).", "a crystal's one-shot HSE06 single point in VASP, after one in r²SCAN+rVV10, 2 runs (5 atoms): 136 to 155 s each on 8 vCPUs (AMD EPYC).", "a crystal's HSE06 single point in VASP, after one in r²SCAN+rVV10, 2 runs (5 atoms): 1,448 to 2,116 s each on 16 vCPUs (AMD EPYC).", "a film's single points in VASP, in r²SCAN+rVV10, r²SCAN, PBEsol and the LDA, with Bader's charges by critic2 (10 atoms): 293 s on 8 vCPUs (AMD EPYC).", "a film's one-shot HSE06 single point in VASP, after one in r²SCAN+rVV10 (10 atoms): 175 s on 8 vCPUs (AMD EPYC).", "a film's HSE06 single point in VASP, after one in r²SCAN+rVV10 (10 atoms): 1,427 s on 16 vCPUs (AMD EPYC).", "a molecule's r²SCAN+rVV10 relaxation in VASP, and its single points in the other functionals (4 atoms): 344 s on 16 vCPUs (Intel Xeon)."]}